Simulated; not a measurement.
{"step": "Ti(N(CH3)2)2Cl2* → Ti(N(CH3)2)Cl2* + N(CH3)2*", "face": "C49-TiSi₂(021)", "about": "Part of a network of reactions for the thermal atomic layer deposition of TiSi2 on itself. The slab was cut from the crystal at rev-vdW-DF2's lattice (a = 3.537, b = 13.585, c = 3.572 Å), and is 8.6 Å thick, with its lowest 56% of atoms held and Si outermost. In rev-vdW-DF2 it had the lowest surface energy, by only 0.1%, of 34 endings of 9 low-index faces that aren't polar, each in its smallest cell, at chemical potentials midway between those of the film's equilibria with its two neighbouring solids. In rev-vdW-DF2's tests of this slab with Cl, CO and an adatom, a finer k-mesh than the energies' moved an energy of adsorption by up to 0.010 eV (0.7%), a wider cell (where the site was the same) by 0.01 eV (0.8%), and more held layers by 0.04 eV (3.3%), where the percentages are of those energies' mean size. By rev-vdW-DF2's static energies this ending would take up more Si even at the film's Si-poor limit, so a lone fragment here binds to a face that would probably be partly covered. The solid TiSi2 of a cycle's reactions is the usual form, against which this one's static energy is -0.015 eV an atom in rev-vdW-DF2. The film is taken to be this form of the crystal, though it may grow in another, or be amorphous.", "method": "Plane-wave PAW DFT in our DFT code. rev-vdW-DF2 made the structures and vibrations, from starts that learned potentials proposed, and r²SCAN+rVV10, optB88-vdW and RPBE are single points on those structures. optB88-vdW is close kin to rev-vdW-DF2, so their agreement shows little, and RPBE has no dispersion, so it binds large fragments too weakly. A star marks what is adsorbed. Each fragment is alone in its cell on a clean face, where a film that grows is crowded and rough. Energies are electronic, with no zero-point energy unless they say so. The slab is Ti30Si60, with its lowest 50 atoms held, in a cell of 1.36 nm² by 25 Å, with a dipole correction. Its k-mesh is 2×2 shifted for structures and 3×3 for energies, which are extrapolated from a Gaussian smearing of 0.2 eV. Each energy had a search for lower electronic states. rev-vdW-DF2's also tested for a magnet, and the other methods have spin only where it found one. Wavenumbers are with the slab held still, so by the reduced mass the stretch of a bond to one of its atoms is too low, by up to about half where that atom is much the lighter. Reactants and products are each at their lowest found, and apart, from runs that aren't among those timed here. For a metal complex that any cycle doses, a whole silane, H2, O2, O3 and N2O, that is only among the forms in which it lands from the gas. Free molecules and solids were relaxed in rev-vdW-DF2 too, in cells and meshes of their own, and each method has one cutoff for them and the slab. Atoms count as bonded within 1.22 times the sum of their covalent radii plus 0.1 Å, and hollows of different stacking aren't told apart.", "search": "The learned potential PET-MAD began 18 scans and 40 guesses with the bonds half made, and refined the lowest, which it also tried at 24 other places. Another learned potential climbed from 32 copies of the lowest tops. DFT tried 3 of the lowest paths, and a lower one may exist. Moves between sites and conformers are taken to be faster than the step. One calculator jumped between all these structures, which is the likely cause of any warning on its trajectory's energy.", "known_errors": ["Against 15 barriers of small molecules on Ru, Rh, Ir and NiAl, derived from measurements (three are those of functionals that match molecular beams, one of them RPBE), the mean absolute error was 0.41 eV (46% of the mean size) in rev-vdW-DF2, 0.50 (55%) in r²SCAN+rVV10, 0.35 (39%) in optB88-vdW and 0.16 (18%) in RPBE. On average rev-vdW-DF2 put the 7 from the gas 0.56 eV (77%) too low, the 5 splittings on the surface 0.29 eV (31%) too low and the 3 recombinations 0.28 eV (22%) too high. In rev-vdW-DF2, 29 differences between them of over 0.2 eV (0.87 on average) were 58% off, and 86% had the right sign. So rev-vdW-DF2 missed our pass mark (0.2 eV and 25%, with differences under 50% off and 85% right in sign). RPBE met it. Trends between faces are barely tested. No measured case had a halogen, a precursor or a large ligand, or was on Mo or a silicide.", "In all 26 whole reactions that were checked against tabulated enthalpies (of metal halides, carbonyls and RuO₄), all four methods put the way from the gaseous precursor to the film too far uphill, by a mean 1.6 to 1.9 eV a molecule (47% to 57% of the mean size). Their spread doesn't show this error, and how it's shared among the steps is unknown.", "A random 162 steps were searched again on PET-MAD alone, about three times as hard and from another seed. In rev-vdW-DF2 its top was over 0.1 eV lower (about 14% of a typical barrier) in 24, and that much higher in 11. Only 10 of the lower ones were converged saddles that lead to the products, and those were at most 0.5 eV lower.", "As a test of the program alone, VASP made r²SCAN+rVV10 single points on the same structures for 1099 steps of smaller fragments without spin. Its barriers differed from our DFT code's by a mean 0.004 eV (0.6% of their mean size), and by at most 0.03."], "outcome": "The top is a saddle that was converged on DFT's forces, with a negative curvature along its mode. DFT relaxations from its two sides gave the structures before and after it. Those could stop at 0.05 eV/Å, so either may be a shelf and no true minimum.", "top_above_the_reactants_eV": {"rev-vdW-DF2": 0.43, "r²SCAN+rVV10": 0.46, "optB88-vdW": 0.38, "RPBE": 0.41, "range": "0.08 eV, 19% of their mean size (0.08 eV without RPBE)"}, "top_above_the_free_molecule_eV": {"rev-vdW-DF2": -1.26, "r²SCAN+rVV10": -1.42, "optB88-vdW": -1.28, "RPBE": 0.73, "range": "2.15 eV, 183% of their mean size (0.16 eV without RPBE)", "signs": "differ, but only by RPBE's"}, "reaction_energy_eV": {"rev-vdW-DF2": -0.36, "r²SCAN+rVV10": -0.37, "optB88-vdW": -0.39, "RPBE": -0.53, "range": "0.17 eV, 41% of their mean size (0.03 eV without RPBE)", "signs": "agree"}, "rates": {"about": "By transition-state theory, at kT/h over the highest in free energy of the top and the two sides, with no tunnelling, diffusion or count of equivalent paths. Where two fragments meet, a constant is per site, and is to be multiplied by both coverages. The adsorbate's atoms vibrate harmonically on a rigid slab, with imaginary modes and those under 50 cm⁻¹ raised to that, which understates the entropy of what is loosely bound.", "°C": [200, 300, 400], "forward": {"rev-vdW-DF2_zero_point_change_to_the_top_eV": -0.01, "rev-vdW-DF2_prefactor_over_the_top_at_300_°C_per_s": "6.4e+12", "log10_rate_constant_per_s": {"rev-vdW-DF2": [8.3, 9.1, 9.7], "r²SCAN+rVV10": [7.9, 8.8, 9.4], "optB88-vdW": [8.8, 9.5, 10.0], "RPBE": [8.5, 9.3, 9.8], "range": [0.9, 0.7, 0.6], "range_without_RPBE": [0.9, 0.7, 0.6]}}, "backward": {"rev-vdW-DF2_zero_point_change_to_the_top_eV": -0.01, "rev-vdW-DF2_prefactor_over_the_top_at_300_°C_per_s": "1.8e+12", "log10_rate_constant_per_s": {"rev-vdW-DF2": [4.0, 5.4, 6.5], "r²SCAN+rVV10": [3.5, 5.0, 6.1], "optB88-vdW": [4.1, 5.5, 6.5], "RPBE": [2.3, 4.1, 5.3], "range": [1.8, 1.4, 1.2], "range_without_RPBE": [0.6, 0.5, 0.4]}}, "from_the_gas": {"about": "Of an ideal gas that is trapped at every collision, and then either leaves or takes this step, on 15 sites a nm².", "collisions_per_site_and_s_at_10_Pa": [5600.0, 5100.0, 4700.0], "log10_chance_per_collision": {"rev-vdW-DF2": [0.0, 0.0, -0.1], "r²SCAN+rVV10": [0.0, 0.0, 0.0], "optB88-vdW": [0.0, 0.0, 0.0], "RPBE": [-16.9, -15.3, -14.1], "range": [16.9, 15.3, 14.1], "range_without_RPBE": [0.0, 0.0, 0.1]}}}, "in_rev-vdW-DF2": {"apart": {"Ti(N(CH3)2)2Cl2*": "Ti to 2 Si and 1 Ti; N to 1 Si (×2); Cl to 1 Si and 1 Ti", "Ti(N(CH3)2)Cl2*": "Ti to 2 Si; N to 1 Si", "N(CH3)2*": "N to 1 Si and 1 Ti"}, "along_the_path": {"before": {"eV_against_the_top_on_the_structures_mesh": -0.37, "parting_Ti1–N15_Å": 2.36, "bonded": "Ti to 4 Si and 1 Ti; N to 1 Si (×2); Cl to 1 Si"}, "top": {"eV_against_the_top_on_the_structures_mesh": 0.0, "parting_Ti1–N15_Å": 3.33, "bonded": "Ti to 2 Si and 1 Ti; N to 1 Si (×2); Cl to 1 Si"}, "after": {"eV_against_the_top_on_the_structures_mesh": -0.58, "parting_Ti1–N15_Å": 3.97, "bonded": "Ti to 2 Si and 1 Ti; N to 1 Si; N to 1 Si and 1 Ti"}}, "at_the_top": {"bonds_to_the_slab_Å": {"Ti1–Si(s)": [2.69, 2.7], "Ti1–Ti(s)": [2.87], "N6–Si(s)": [1.9], "N15–Si(s)": [1.77], "Cl20–Si(s)": [2.67]}, "own_bonds_Å": {"Ti1–N6": 2.1, "C2–N6": 1.48, "N6–C7": 1.48, "C11–N15": 1.46, "N15–C16": 1.47, "Ti1–Cl20": 2.35, "Ti1–Cl21": 2.27}, "bader_charge_e": -1.03, "bader_charges_e": {"Ti1": 1.53, "C2": 0.29, "N6": -1.36, "C7": 0.29, "C11": 0.32, "N15": -1.44, "C16": 0.3, "Cl20": -0.6, "Cl21": -0.59}, "work_function_eV": {"clean": 4.95, "with_it": 4.54}, "d_band_centre_of_the_bonded_atoms_when_clean_eV": 1.01, "largest_move_of_a_slab_atom_Å": 0.27, "wavenumbers_cm-1": "92i 37 56 74 91 101 105 119 160 166 187 194 206 223 237 259 265 270 293 302 309 313 336 372 436 489 531 878 934 1004 1030 1068 1068 1092 1113 1121 1123 1203 1226 1384 1388 1402 1410 1411 1416 1417 1423 1426 1436 1440 1460 2888 2890 2905 2918 2947 2960 2988 2988 3006 3027 3029 3033", "structure_Å": "Ti1 0.00 0.00 1.54; C2 -1.32 -2.56 2.70; H3 -2.24 -2.22 2.19; H4 -1.33 -2.19 3.74; H5 -1.31 -3.66 2.70; N6 -0.12 -2.05 1.99; C7 1.09 -2.62 2.63; H8 1.06 -3.72 2.55; H9 2.00 -2.25 2.14; H10 1.11 -2.33 3.69; C11 -1.47 3.83 2.12; H12 -2.46 3.55 1.73; H13 -1.37 3.43 3.14; H14 -1.42 4.94 2.17; N15 -0.40 3.29 1.28; C16 0.89 3.48 1.96; H17 1.70 2.97 1.43; H18 1.13 4.56 2.04; H19 0.84 3.07 2.98; Cl20 -2.02 0.63 2.55; Cl21 1.40 0.50 3.25; Ti(s) -0.55 0.11 -1.28; Si(s) 1.98 0.44 -0.24; Si(s) -0.25 -2.27 0.11; Si(s) -0.79 2.56 -0.28; Si(s) -2.86 0.17 0.05"}}, "notes": ["In RPBE the reactant lies above the free molecule at this structure, so that method's rates here mean little."], "run_times": ["a search for a fragment's poses with the learned potential PET-MAD (111 atoms): 1,266 s on 16 vCPUs (AMD EPYC).", "a search for a step's saddles with the learned potential PET-MAD (111 atoms): 966 s on 16 vCPUs (AMD EPYC).", "rev-vdW-DF2 search for a saddle and its ends in our DFT code, with the learned potential PET-MAD choosing the steps (111 atoms): 702 s on 16 vCPUs (AMD EPYC).", "rev-vdW-DF2 relaxation of a slab in our DFT code (90 atoms): 52 s on 16 vCPUs (Intel Xeon).", "rev-vdW-DF2 single point on a slab in our DFT code, with a search for lower electronic states, 3 runs (90 to 111 atoms): 31 to 471 s each on 16 vCPUs (AMD EPYC, Intel Xeon).", "r²SCAN+rVV10 single point on a slab in our DFT code, with a search for lower electronic states, 2 runs (90 to 111 atoms): 119 to 344 s each on 16 vCPUs (AMD EPYC, Intel Xeon).", "optB88-vdW single point on a slab in our DFT code, with a search for lower electronic states, 2 runs (90 to 111 atoms): 33 to 47 s each on 16 vCPUs (AMD EPYC).", "RPBE single point on a slab in our DFT code, with a search for lower electronic states, 2 runs (90 to 111 atoms): 44 to 64 s each on 16 vCPUs (AMD EPYC).", "searches for saddles and their ends with a learned potential, and not DFT (111 atoms): 32 s on one shared H100.", "rev-vdW-DF2 force constants of an adsorbate by finite differences in our DFT code, 4 runs (111 atoms): 356 to 1,110 s each on 16 vCPUs (AMD EPYC, Intel Xeon)."]}